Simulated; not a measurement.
{"formula": "Tc", "space_group": "P6_3/mmc", "property": "the elastic constants, and the bulk, shear and Young's moduli", "method": {"name": "small strains, starting from the crystal as relaxed in r²SCAN+D4", "program": "our DFT code", "run_in": "r²SCAN+D4", "as_run": ["Our DFT code strained the relaxed crystal, in r²SCAN+D4."], "in_general": "The cell is strained slightly along each independent direction, its atoms are relaxed, and the elastic constants are read from the stresses, in the ground state's own method and magnetic order. The moduli are Hill's means for a dense polycrystal at 0 K. They say how a perfect crystal gives at first, and nothing of when it yields or breaks. Our DFT code, VASP or ABINIT gives the forces and stresses, and our own scripts fit the constants to them. Outside our DFT code they also relax the atoms, and they correct VASP's stress for its cutoff."}, "notes": ["Our DFT code strained the relaxed crystal, in r²SCAN+D4."], "values": {"bulk_modulus_in_GPa": 324, "shear_modulus_in_GPa": 134, "Young's_modulus_in_GPa": 354}, "structure": {"cell": {"a": 2.731, "c": 4.372}, "sites": [["Tc", "2c", "1/3", "2/3", 0.25]], "relaxed_in": "r²SCAN+D4", "starting_structure": "a measured one from the Crystallography Open Database"}, "notes_on_the_results": {"notes": ["Elastic constants in GPa (atoms relaxed under strains of about 2%, x along a and y in the plane of a and b): C₁₁ = 516, C₁₂ = 259, C₁₃ = 196, C₃₃ = 585, C₄₄ = 117.", "A polycrystal, by Hill's mean: bulk modulus 324 GPa, shear modulus 134 GPa, Young's modulus 354 GPa, Poisson's ratio 0.32.", "A scan of these strained cells with the program dftd4 found no sharp step in D4."]}, "run_times": {"this_calculation": ["Our DFT code, r²SCAN+D4 relaxation in a fixed cell for the elastic constants, 5 runs (2 atoms, 17,100 k-points): from 3 s (1 step) to 77 s (9 steps) on 16 vCPUs (AMD EPYC), summing to 2.5 min.", "dftd4, D4 dispersion coefficients under strain (2 atoms): 1 s on 4 vCPUs (AMD EPYC).", "Together these used 40 vCPU-minutes."]}}